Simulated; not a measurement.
{"formula": "KLuW2O8", "space_group": "C2/c", "property": "the optical frequencies, with the atoms that move in each", "method": {"name": "lattice dynamics at Γ, starting from the crystal as relaxed in BEEF-vdW", "program": "VASP 6.6.1", "run_in": "BEEF-vdW", "as_run": ["VASP calculated the vibrations at Γ from displacements in BEEF-vdW, for the relaxed crystal."], "in_general": "The harmonic frequencies at the zone centre of the primitive cell are calculated in the ground state's own method and magnetic order, for a metal or an insulator. They leave out the longitudinal shift, anharmonicity and the rest of the zone, so they can't show that a crystal is stable. Against 15 or more crystals' measurements, r²SCAN's and HSE06's highest frequency was typically 2 or 3% off, more if soft. Our DFT code gives the force constants, or VASP the forces on displaced atoms, from which our own scripts take them. The scripts impose the crystal's symmetry and the acoustic sum rule, and find the modes."}, "notes": ["VASP calculated the vibrations at Γ from displacements in BEEF-vdW, for the relaxed crystal."], "values": {"lowest_optical_vibration_at_Γ_in_cm⁻¹": 55, "highest_vibration_at_Γ_without_the_longitudinal_shift_in_cm⁻¹": 907}, "structure": {"cell": {"a": 10.882, "b": 10.354, "c": 7.684, "beta": 131.25}, "sites": [["K", "4e", 0, 0.1986, 0.25], ["Lu", "4e", 0, 0.7745, 0.25], ["W", "8f", 0.196, 0.4974, 0.2354], ["O", "8f", 0.02, 0.3911, 0.9624], ["O", "8f", 0.1318, 0.087, 0.6962], ["O", "8f", 0.1908, 0.4212, 0.4392], ["O", "8f", 0.2162, 0.1531, 0.1188]], "relaxed_in": "BEEF-vdW", "starting_structure": "a measured one from the Crystallography Open Database"}, "notes_on_the_results": {"notes": ["Optical vibrations at Γ in cm⁻¹, each with the element that has the largest share of its kinetic energy: 55 (59% Lu), 84 (77% W), 88 (53% Lu), 93 (53% W), 98 (50% W), 98 (56% W), 100 (60% Lu), 104 (65% Lu), 107 (85% K), 112 (59% W), 119 (52% K), 121 (83% K), 131 (64% W), 136 (74% K), 143 (60% K), 149 (77% O), 149 (58% K), 150 (50% W), 152 (85% O), 164 (35% W), 169 (42% W), 179 (80% O), 204 (89% O), 206 (58% O), 207 (49% W), 223 (86% O), 226 (96% O), 239 (61% O), 261 (86% O), 264 (79% O), 273 (93% O), 274 (99% O), 275 (99% O), 280 (95% O), 300 (96% O), 303 (89% O), 310 (94% O), 333 (95% O), 335 (94% O), 338 (91% O), 347 (94% O), 349 (84% O), 359 (94% O), 379 (93% O), 390 (88% O), 402 (95% O), 403 (96% O), 411 (97% O), 418 (97% O), 427 (99% O), 440 (87% O), 498 (100% O), 502 (100% O), 559 (92% O), 579 (92% O), 628 (98% O), 634 (98% O), 720 (93% O), 723 (93% O), 747 (92% O), 749 (93% O), 750 (92% O), 758 (94% O), 780 (91% O), 807 (92% O), 848 (99% O), 877 (97% O), 891 (97% O), 907 (96% O). In a polar crystal these are the transverse frequencies.", "Each element's frequency in cm⁻¹, if one of its atoms moved in every primitive cell, all in step, with the other atoms held, as a root mean square over sites and directions: K 128, Lu 125, W 261 and O 500. The root mean square of all the frequencies at Γ, with the three acoustic ones as zero, is 425 cm⁻¹."]}, "run_times": {"this_calculation": ["VASP, BEEF-vdW forces in one displaced cell for Γ phonons, 36 runs (24 atoms, 3×3×3 k-mesh): 4.7 to 11 min each on 16 vCPUs, summing to 4.1 h."]}}